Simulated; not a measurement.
{"formula": "KAgYCl5", "space_group": "C2/c", "property": "Bader charges", "method": {"name": "r²SCAN+rVV10, with Bader's analysis of the density", "program": "our DFT code", "known_error": "In our tests on over 100 crystals, our DFT code's and VASP's mean charges of an element differed by 0.01 e in the median, and by about 0.3 e at most, in perchlorates, where our DFT code's match a calculation with all the electrons."}, "notes": ["A Bader charge is not an oxidation state: in a salt it's usually smaller, and in an alloy it also counts how the atoms share the space.", "Our own script averages the atoms' charges, and gives any maximum of the density on a bond between two like atoms of a non-metal or metalloid to those atoms.", "The remaining notes are on the crystal's structure and ground state.", "r²SCAN+rVV10 puts Cu's and Ag's filled d levels too high, so such a compound's gap is typically 1 to 2 eV too narrow, and can close."], "values": {"mean_charges_e": {"K": 0.88, "Ag": 0.6, "Y": 2.19, "Cl": -0.73}, "mean_basin_volumes_Å3": {"K": 22.3, "Ag": 23.9, "Y": 13.9, "Cl": 33.4}}, "structure": {"cell": {"a": 8.294, "b": 12.007, "c": 9.566, "beta": 106.78}, "sites": [["K", "4e", 0, 0.3649, 0.25], ["Ag", "4e", 0, 0.6675, 0.25], ["Y", "4a", 0, 0, 0], ["Cl", "4e", 0, 0.0964, 0.25], ["Cl", "8f", 0.1291, 0.1887, 0.614], ["Cl", "8f", 0.1882, 0.4337, 0.9722]], "relaxed_in": "r²SCAN+rVV10", "starting_structure": "a calculated one from the Alexandria database"}, "ground_state": {"method": "r²SCAN+rVV10", "program": "our DFT code", "energy_above_hull_meV_per_atom": 57, "magnetic_order": "none"}, "run_times": {"this_property": ["Our DFT code, r²SCAN+rVV10 single point with Bader charges (16 atoms, 100 k-points): 18 s on 16 vCPUs (Intel Xeon)."]}}